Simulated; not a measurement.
{"formula": "Sm2CoScO6", "space_group": "P2_1/c", "property": "point defect", "of": {"defect": "N on O's site", "site": ["O", "4e", 0.143, 0.2135, 0.4504]}, "method": {"name": "HSE06 supercell at one k-point, with the atoms held where r²SCAN left them after a search in PBEsol, and corrected for its size", "program": "VASP 6.6.1, with our DFT code for the band gap and the permittivities, and pydefect 0.10.1 for the correction"}, "notes": ["Charges from +1 to −1 were calculated, in a supercell of 80 atoms whose images lie 10.8 Å apart. There, at one mean-value k-point, away from Γ, VASP relaxed twelve defect structures with PBEsol, and then, with r²SCAN, the best at each charge that the defect held. A relaxation stops, often at its first step in the second functional, once it is predicted to gain under 4 meV more in the first or 8 meV in the second, and that gain is counted. One that runs out of steps may have up to 50 meV left. The size correction (after Kumagai and Oba) uses a static permittivity of 17.7 to 19.8 by axis. Of three sites it is on the one that is lowest at a charge of −1, by 0.02 and 0.06 eV in PBEsol. Its other charges were started only there, and on another site its levels may differ.", "The host's Co may turn high-spin beside a defect, which wasn't sought, so lower states may have been missed.", "The remaining notes are on the crystal's structure and ground state.", "Sm is calculated as trivalent, with its 4f electrons held in the core, so their moment and levels are left out. Its PAW file is pslibrary's, regenerated with an added f projector that was set by agreement with VASP.", "Sm's empty 4f level may really lie below the conduction band, and narrow the gap.", "The gap in r²SCAN is usually too narrow, unless a real 4f level lies inside it."], "caution": "Some of these results are doubtful; see the notes after them.", "structure": {"cell": {"a": 5.378, "b": 5.567, "c": 9.348, "beta": 124.58}, "sites": [["Sm", "4e", 0.2346, 0.0569, 0.7495], ["Co", "2a", 0, 0, 0], ["Sc", "2d", 0.5, 0, 0.5], ["O", "4e", 0.143, 0.2135, 0.4504], ["O", "4e", 0.2396, 0.6965, 0.4523], ["O", "4e", 0.3322, 0.0264, 0.2398]], "relaxed_in": "r²SCAN", "starting_structure": "a calculated one from the Alexandria database"}, "values": {"stable_charges": null, "transition_levels": null}, "ground_state": {"method": "r²SCAN", "program": "our DFT code", "energy_above_hull_meV_per_atom": 9, "magnetic_order_without_4f_moments": "none"}, "notes_on_the_results": {"notes": ["VASP then ran HSE06 on three of the defect's structures and on the perfect cell, with the atoms held. Those are the states that were stable in r²SCAN or might become so, and the hybrid hasn't tested any other charge. The valence-band top is the perfect cell's highest level, moved by r²SCAN's step from its k-point to the true top, and the gap of 4.3 eV is HSE06's by our DFT code. The 4f electrons of Sm are held in the core, so any band edge, level or trapping that they would bring is left out.", "Its levels in HSE06 aren't settled, since not every run finished soundly.", "Counting from the valence-band top, the study from r²SCAN's energies, in the same gap, has (+1/0) at 1.77 eV; (0/−1) at 2.31 eV.", "These further numbers aren't settled. By HSE06's own states, at 0 and −1, (0/−1) lies 1.94 eV above the valence-band top."], "on_the_method": {"known_error": "Only two deep acceptors' levels were checked, which were 0.06 and 0.13 eV deeper than measured."}}, "run_times": {"this_property": ["Our DFT code, r²SCAN single point (20 atoms, 36 k-points): 12 s on 4 vCPUs (Intel Xeon).", "Our DFT code, HSE06 single point with band energies (20 atoms, 54 k-points, bands at 3 k-points): 1.9 min on 16 vCPUs (AMD EPYC).", "Our DFT code, r²SCAN single point with band energies (20 atoms, 90 k-points, bands at 4 k-points): 24 s on 4 vCPUs (Intel Xeon).", "Our DFT code, r²SCAN DFPT Γ-point phonons, permittivity and Born charges with their ground state (20 atoms, 72 k-points, 288-point k-mesh for the field's response in a reduced basis): 17 min on 16 vCPUs (Intel Xeon).", "pydefect, finite-size charge corrections, 13 runs: 1 to 3 s each on 4 vCPUs (AMD EPYC), summing to 30 s.", "Its runs, timed or not, include those on the perfect crystal, and the semilocal search for the defect's structures."]}}